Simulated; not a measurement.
{"material": "amorphous SiO₂/largely crystalline HfO₂ with an oxide layer of 50% Bi and 50% Ca", "family": "dipole layers between amorphous silica and largely crystalline hafnia", "design": {"dopant": "Ca", "codopant": "Bi", "share": 50}, "added_cations_1e14_per_cm2": {"Bi": 3.63, "Ca": 3.63}, "method": "Learned potentials made this structure. NEP89 quenched the two films, and PET-MAD relaxed them, and then, with every mass set to 25 u, melted the middle of the stack at 5000 K, held it at 3200 K for 4.5 ps, cooled it to 1400 K in 9 ps and then to 100 K, and relaxed it. r²SCAN at 500 eV (PAW, Γ point, dipole correction) then relaxed it for up to 12 steps, towards 0.12 eV/Å. Atoms tagged 0 stayed where the potentials put them, and those tagged 2 moved as one body. The undoped stacks' and crystalline oxides' values were calculated beforehand in the DFT code, with the same PAW files. A threshold shift is the vacuum step of a blank, which is the same stack with a layer of HfO₂, less this stack's.", "check_against_measurements": "This method missed its check: for six elements, differences between mean shifts were 0.32 V off, where 0.25 was allowed and predicting no change gives 0.44. That supports a large change's direction, and not its size. The other quantities are unchecked. No measured shift was compared for Bi. No measured shift was compared for Ca.", "limits": "There is no silicon channel, gate metal or fixed charge, and the layer was put at the interface by hand. The potentials have no explicit long-range electrostatics. PET-MAD's energies favour large dipoles more than r²SCAN's do, so it probably exaggerates differences between layers. The slab's free faces can set its gap. The melt's height is fixed by an assumed volume for each oxide, which the added thickness mostly repeats.", "note": "This is one small glass. Its step scatters from glass to glass by 0.6 to 1.2 V, depending on the layer, so only the mean of many is a prediction. A state's shares are as the DFT code divides it among the atoms, and another division would give other shares.", "zero_of_the_shifts": "The blank only adds HfO₂ to HfO₂, which should shift nothing, yet its vacuum step lies 0.26 ± 0.05 V from that of the stack with no layer, for an unknown cause. So the zero of these shifts is unsure by about that much, and those from the blank were mostly more negative than the measured ones.", "threshold_shift_of_all_cells_V": {"mean": -0.897, "standard_error": 0.081, "cells": 127, "mean_from_the_stack_with_no_layer": -0.626}, "r2SCAN": {"vacuum_step_hafnia_less_silica_eV": 0.049, "slab_gap_eV": 3.173, "highest_filled_state_shares": {"Si": 0.0, "O": 0.95, "Hf": 0.05, "Ca": 0.0, "Bi": 0.0}, "lowest_empty_state_shares": {"Si": 0.03, "O": 0.45, "Hf": 0.02, "Ca": 0.01, "Bi": 0.49}, "threshold_shift_V": -1.962, "largest_force_left_eV_per_angstrom": 0.073, "dopants": {"Bi": {"effective_coordination_number": 3.61, "oxygen_bond_angstrom": 2.178, "share_of_its_oxygens_on_Si": 0.62, "share_of_its_oxygens_on_Hf": 0.46}, "Ca": {"effective_coordination_number": 4.44, "oxygen_bond_angstrom": 2.314, "share_of_its_oxygens_on_Si": 0.73, "share_of_its_oxygens_on_Hf": 0.47}}, "Si_O_Si_bridges": 40, "oxygens_on_one_Si": 16, "O_O_bonds": 0}, "structure_from_the_learned_potentials": {"cell_angstrom": [10.5, 10.5, 29.0], "elements": "Si Si O O O O Si Si O Si Si Si O O Si O O O O O Si Si Si O Si Si O O Si Si O Si O O O O O Si Si O O O O O O O O O O O Si O Si O O O Si O O O Si O O O O O O O O Si Si O O O O O O O O Hf Hf O Hf Hf O O Hf O O Hf Hf O O O Hf O O O O O O O Hf O O Hf Hf Hf Hf O O Hf Hf O O O Hf Hf O O O O O O Hf O O Hf Hf O O O O Hf O O Hf O O O Hf O Hf O Ca O O Ca O O Bi O Ca O Bi Bi O O O O Ca Bi", "tags": "010100010111011111010101011000001110111100011011101101011010000110011010122222112222222112211212121211111112222112212221112122121212211111221111111111111111111111", "positions_angstrom": [[0.085, 1.847, 6.228], [1.389, 8.664, 9.343], [5.733, 1.923, 8.89], [10.09, 3.685, 9.732], [9.48, 2.924, 5.597], [9.494, 8.159, 6.168], [8.336, 3.964, 6.224], [0.87, 8.138, 12.197], [6.788, 7.422, 5.938], [2.0, 0.248, 11.367], [6.816, 1.711, 10.035], [0.418, 7.491, 16.418], [6.843, 3.628, 5.649], [7.682, 2.269, 15.038], [0.779, 2.685, 12.631], [8.621, 4.328, 11.916], [1.793, 6.846, 12.386], [10.003, 2.73, 13.606], [8.656, 5.58, 6.119], [4.823, 6.553, 11.407], [0.212, 9.227, 6.519], [9.857, 4.676, 10.963], [4.4, 2.756, 8.495], [7.089, 5.285, 10.017], [8.275, 7.118, 6.6], [8.009, 6.636, 9.728], [0.513, 8.145, 10.576], [4.267, 8.167, 5.156], [3.259, 9.254, 5.907], [3.869, 7.798, 8.275], [1.657, 8.867, 5.795], [5.261, 3.991, 5.91], [6.48, 0.418, 10.893], [7.204, 7.724, 10.639], [10.053, 8.053, 13.128], [4.216, 2.88, 5.285], [5.66, 4.114, 18.064], [6.209, 10.318, 12.382], [4.984, 5.913, 12.942], [3.722, 3.446, 9.817], [1.594, 2.156, 5.679], [10.28, 0.24, 6.032], [2.362, 7.375, 8.703], [2.127, 9.994, 9.917], [1.606, 9.597, 12.46], [8.092, 7.309, 8.22], [8.345, 1.7, 9.483], [10.088, 2.324, 16.232], [6.576, 2.923, 11.099], [3.715, 9.208, 7.477], [7.091, 4.408, 11.408], [4.848, 8.141, 9.489], [5.203, 6.975, 5.836], [6.245, 4.88, 12.683], [8.313, 3.641, 7.804], [5.324, 9.002, 12.01], [5.594, 7.899, 10.887], [0.012, 2.103, 7.829], [9.487, 6.129, 10.288], [4.516, 6.73, 7.275], [3.172, 1.799, 5.956], [5.078, 5.465, 5.21], [3.427, 1.845, 7.567], [0.881, 1.479, 11.536], [0.701, 4.263, 11.874], [3.462, 0.288, 5.399], [4.916, 3.97, 7.522], [7.62, 9.983, 13.012], [3.442, 0.879, 11.579], [9.313, 2.744, 8.698], [9.241, 1.957, 14.879], [0.502, 9.185, 8.137], [5.387, 0.78, 13.438], [4.398, 4.213, 22.031], [1.921, 2.458, 23.788], [4.73, 5.963, 23.842], [9.98, 2.456, 23.843], [1.921, 5.96, 23.789], [4.304, 9.764, 16.305], [4.287, 2.454, 18.533], [3.287, 9.46, 22.316], [7.17, 9.462, 23.787], [5.875, 7.709, 23.417], [0.624, 4.205, 23.418], [4.398, 0.711, 22.032], [1.87, 7.711, 21.83], [0.623, 7.706, 23.417], [3.002, 0.793, 18.166], [8.328, 0.638, 18.147], [0.626, 0.706, 23.418], [8.538, 9.459, 22.315], [4.365, 5.634, 16.407], [8.295, 5.897, 20.128], [9.65, 0.707, 22.03], [1.67, 0.686, 19.713], [7.12, 7.706, 21.83], [0.522, 2.422, 19.858], [1.921, 9.458, 23.788], [0.511, 5.962, 19.935], [7.172, 5.962, 23.79], [8.295, 4.182, 18.114], [5.593, 0.791, 18.079], [6.987, 4.182, 19.703], [5.334, 6.927, 14.073], [5.797, 5.921, 19.853], [1.744, 7.673, 19.732], [1.629, 4.204, 19.711], [3.287, 5.962, 22.316], [5.873, 0.709, 23.418], [4.729, 9.459, 23.842], [7.168, 2.458, 23.787], [4.349, 9.474, 18.377], [9.565, 9.46, 18.502], [9.981, 5.957, 23.84], [1.87, 4.209, 21.832], [5.809, 9.496, 19.849], [8.537, 2.456, 22.316], [8.538, 5.957, 22.315], [4.727, 2.463, 23.844], [8.306, 9.501, 20.169], [3.038, 2.399, 20.192], [3.054, 9.472, 20.116], [9.648, 4.205, 22.032], [8.31, 2.455, 20.093], [3.287, 2.462, 22.315], [7.12, 0.708, 21.831], [0.336, 0.63, 18.113], [5.872, 4.21, 23.419], [9.577, 5.856, 18.408], [7.118, 4.211, 21.832], [3.114, 4.17, 18.341], [1.87, 0.712, 21.831], [9.648, 7.708, 22.028], [6.908, 7.709, 19.652], [8.399, 7.736, 18.272], [3.044, 5.999, 20.162], [6.96, 0.731, 19.685], [5.747, 2.469, 19.957], [4.399, 7.711, 22.029], [9.98, 9.457, 23.842], [9.651, 2.471, 18.302], [0.516, 9.387, 19.909], [4.315, 5.978, 18.448], [4.825, 2.5, 16.034], [3.951, 7.689, 15.603], [1.713, 7.229, 15.518], [0.306, 4.208, 18.14], [1.648, 5.427, 14.13], [5.552, 7.724, 18.074], [2.132, 2.751, 13.515], [5.974, 4.344, 15.978], [9.841, 6.291, 16.309], [2.83, 5.35, 10.824], [3.096, 7.715, 18.17], [8.756, 9.002, 14.454], [5.958, 0.696, 15.778], [0.497, 7.569, 18.081], [3.656, 4.991, 13.051], [10.34, 9.039, 16.302], [9.719, 0.395, 14.602], [1.124, 0.512, 16.058], [4.179, 2.496, 12.601]]}, "structure_after_r2SCAN": {"cell_angstrom": [10.5, 10.5, 29.0], "elements": "Si Si O O O O Si Si O Si Si Si O O Si O O O O O Si Si Si O Si Si O O Si Si O Si O O O O O Si Si O O O O O O O O O O O Si O Si O O O Si O O O Si O O O O O O O O Si Si O O O O O O O O Hf Hf O Hf Hf O O Hf O O Hf Hf O O O Hf O O O O O O O Hf O O Hf Hf Hf Hf O O Hf Hf O O O Hf Hf O O O O O O Hf O O Hf Hf O O O O Hf O O Hf O O O Hf O Hf O Ca O O Ca O O Bi O Ca O Bi Bi O O O O Ca Bi", "tags": "010100010111011111010101011000001110111100011011101101011010000110011010122222112222222112211212121211111112222112212221112122121212211111221111111111111111111111", "positions_angstrom": [[0.085, 1.847, 6.228], [1.408, 8.669, 9.326], [5.733, 1.923, 8.89], [10.042, 3.63, 9.79], [9.48, 2.924, 5.597], [9.494, 8.159, 6.168], [8.336, 3.964, 6.224], [1.009, 8.138, 12.139], [6.788, 7.422, 5.938], [2.167, 0.221, 11.286], [6.896, 1.631, 9.952], [1.186, 7.442, 16.22], [6.843, 3.628, 5.649], [8.276, 2.222, 15.215], [1.016, 2.679, 12.483], [8.756, 4.437, 11.983], [1.927, 6.839, 12.194], [10.269, 2.672, 13.487], [8.656, 5.58, 6.119], [4.956, 6.487, 11.334], [0.212, 9.227, 6.519], [9.967, 4.706, 10.965], [4.4, 2.756, 8.495], [7.222, 5.248, 10.003], [8.275, 7.118, 6.6], [8.094, 6.626, 9.721], [0.504, 8.238, 10.568], [4.267, 8.167, 5.156], [3.259, 9.254, 5.907], [3.869, 7.798, 8.275], [1.657, 8.867, 5.795], [5.261, 3.991, 5.91], [6.658, 0.334, 10.833], [7.276, 7.705, 10.618], [10.269, 7.936, 13.15], [4.216, 2.88, 5.285], [6.72, 3.954, 17.894], [6.376, 10.253, 12.336], [5.154, 5.869, 12.876], [3.764, 3.413, 9.843], [1.594, 2.156, 5.679], [10.28, 0.24, 6.032], [2.362, 7.375, 8.703], [2.244, 9.95, 9.849], [1.742, 9.6, 12.409], [8.092, 7.309, 8.22], [8.384, 1.578, 9.322], [10.848, 2.116, 16.038], [6.838, 2.853, 11.024], [3.715, 9.208, 7.477], [7.253, 4.356, 11.377], [4.876, 8.123, 9.471], [5.203, 6.975, 5.836], [6.296, 4.706, 12.605], [8.313, 3.641, 7.804], [5.398, 9.001, 11.957], [5.664, 7.878, 10.857], [0.012, 2.103, 7.829], [9.601, 6.133, 10.229], [4.516, 6.73, 7.275], [3.172, 1.799, 5.956], [5.078, 5.465, 5.21], [3.427, 1.845, 7.567], [1.079, 1.478, 11.382], [0.863, 4.265, 11.775], [3.462, 0.288, 5.399], [4.916, 3.97, 7.522], [7.732, 9.792, 13.031], [3.633, 0.795, 11.491], [9.313, 2.744, 8.698], [9.776, 1.856, 14.843], [0.502, 9.185, 8.137], [5.636, 0.834, 13.33], [5.489, 3.986, 21.874], [3.013, 2.231, 23.632], [5.822, 5.736, 23.686], [11.072, 2.228, 23.686], [3.013, 5.733, 23.632], [5.179, 9.518, 16.233], [5.332, 2.245, 18.381], [4.379, 9.233, 22.159], [8.262, 9.234, 23.63], [6.967, 7.482, 23.26], [1.715, 3.978, 23.261], [5.489, 0.484, 21.875], [2.961, 7.483, 21.673], [1.714, 7.479, 23.26], [4.128, 0.56, 18.128], [9.39, 0.436, 18.024], [1.718, 0.479, 23.262], [9.63, 9.232, 22.158], [5.283, 5.498, 16.317], [9.383, 5.663, 19.972], [10.742, 0.48, 21.874], [2.724, 0.472, 19.558], [8.212, 7.479, 21.673], [1.574, 2.185, 19.697], [3.013, 9.231, 23.632], [1.572, 5.778, 19.704], [8.263, 5.734, 23.633], [9.365, 3.971, 17.976], [6.665, 0.545, 17.884], [8.048, 3.971, 19.551], [5.728, 6.928, 13.856], [6.869, 5.693, 19.748], [2.77, 7.474, 19.566], [2.697, 3.974, 19.558], [4.378, 5.735, 22.159], [6.964, 0.482, 23.261], [5.821, 9.232, 23.686], [8.259, 2.231, 23.63], [5.387, 9.252, 18.304], [10.59, 9.26, 18.37], [11.072, 5.73, 23.684], [2.962, 3.982, 21.676], [6.868, 9.295, 19.736], [9.628, 2.229, 22.16], [9.629, 5.73, 22.158], [5.819, 2.235, 23.687], [9.359, 9.271, 20.016], [4.08, 2.213, 20.05], [4.109, 9.218, 19.982], [10.739, 3.978, 21.875], [9.386, 2.24, 19.936], [4.379, 2.234, 22.158], [8.211, 0.481, 21.674], [1.418, 0.405, 17.873], [6.964, 3.983, 23.262], [10.62, 5.619, 18.252], [8.209, 3.984, 21.676], [4.173, 3.957, 18.216], [2.962, 0.484, 21.674], [10.74, 7.481, 21.872], [7.969, 7.486, 19.528], [9.443, 7.488, 18.14], [4.09, 5.789, 20.014], [8.012, 0.515, 19.534], [6.822, 2.25, 19.773], [5.49, 7.484, 21.872], [11.072, 9.23, 23.685], [10.677, 2.249, 18.186], [1.568, 9.188, 19.758], [5.372, 5.767, 18.347], [5.528, 2.343, 16.092], [4.601, 7.494, 15.614], [2.406, 7.403, 15.194], [1.371, 3.97, 17.971], [1.797, 5.504, 14.075], [6.597, 7.51, 17.986], [2.382, 2.696, 13.334], [6.772, 4.121, 15.777], [10.851, 6.06, 16.077], [2.953, 5.371, 10.808], [4.117, 7.494, 18.021], [9.035, 8.935, 14.479], [6.573, 0.537, 15.619], [1.498, 7.487, 17.836], [3.791, 5.025, 13.053], [10.885, 8.878, 16.132], [10.069, 0.28, 14.444], [1.655, 0.259, 15.664], [4.376, 2.483, 12.387]]}, "run_times": ["melt and quench of 2 cells with the learned potential PET-MAD, 64 runs (162 atoms): 3,067 to 6,773 s each on 4 vCPUs (AMD EPYC, Intel Xeon).", "r²SCAN relaxation, 128 runs (162 atoms): 112 to 903 s each on 16 vCPUs (AMD EPYC, Intel Xeon).", "HSE06 single point, 4 runs (162 atoms): 463 to 796 s each on 16 vCPUs (AMD EPYC)."]}